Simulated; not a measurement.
{"formula": "Sr2CuAl2", "space_group": "Immm", "property": "Bader charges", "method": {"name": "r²SCAN, with Bader's analysis of the density", "program": "our DFT code", "known_error": "In our tests on over 100 crystals, our DFT code's and VASP's mean charges of an element differed by 0.01 e in the median, and by about 0.3 e at most, in perchlorates, where our DFT code's match a calculation with all the electrons."}, "notes": ["A Bader charge is not an oxidation state: in a salt it's usually smaller, and in an alloy it also counts how the atoms share the space.", "Our own script averages the atoms' charges, and gives any maximum of the density on a bond between two like atoms of a non-metal or metalloid to those atoms.", "Electrons between the atoms, as in an electride, count as an atom's unless the density has a maximum there."], "structure": {"cell": {"a": 4.509, "b": 5.558, "c": 10.468}, "sites": [["Sr", "4i", 0, 0, 0.3089], ["Cu", "2b", 0, 0.5, 0.5], ["Al", "4g", 0, 0.2363, 0]], "relaxed_in": "r²SCAN", "starting_structure": "a calculated one from the Alexandria database"}, "values": {"mean_charges_e": {"Sr": 1.24, "Cu": -1.49, "Al": -0.5}, "mean_basin_volumes_Å3": {"Sr": 22.2, "Cu": 30.4, "Al": 28.2}}, "ground_state": {"method": "r²SCAN", "program": "our DFT code", "energy_above_hull_meV_per_atom": 101, "magnetic_order": "none"}, "run_times": {"this_property": ["Our DFT code, r²SCAN single point with Bader charges (5 atoms, 768 k-points): 10 s on 4 vCPUs (AMD EPYC)."]}}